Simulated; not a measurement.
{"formula": "CaIrZnGa", "space_group": "Cmc2_1", "property": "electric field gradients and quadrupole couplings", "method": {"name": "r²SCAN", "program": "dft", "known_error": "These runs use's own PAW data, which differ from the ground state's."}, "notes": ["The gradients are for atoms at rest. Vzz is the tensor's principal value of largest size. A coupling is the size of eQVzz/h, for the isotope's tabulated quadrupole moment Q (Stone, IAEA, INDC(NDS)-0833, 2021).", "Spin–orbit coupling is left out, which can move the gradients at and beside Ir. In our tests it moved some heavy elements' by next to nothing, and Bi's in Bi₂Se₃ by over half."], "caution": "Some of these results are doubtful; see the notes after them.", "structure": {"cell": {"a": 4.079, "b": 10.475, "c": 7.154}, "sites": [["Ca", "4a", 0, 0.0627, 0], ["Ir", "4a", 0, 0.216, 0.4932], ["Zn", "4a", 0, 0.3485, 0.1912], ["Ga", "4a", 0, 0.3394, 0.8024]], "relaxed_in": "r²SCAN", "starting_structure": "a calculated one from the Open Quantum Materials Database"}, "values": {"sites": {"Ca": {"Vzz_1e21_V_per_m2": -3.45, "asymmetry": 0.86, "isotope": "43Ca", "quadrupole_coupling_size_MHz": 3.41, "highest_NQR_line_MHz": 0.673}, "Ir": {"Vzz_1e21_V_per_m2": -4.94, "asymmetry": 0.06, "Vzz_axis": "at 55° to its shortest bond (to Ga)", "isotope": "191Ir", "quadrupole_coupling_size_MHz": 97.4, "highest_NQR_line_MHz": 48.7}, "Zn": {"Vzz_1e21_V_per_m2": 4.76, "asymmetry": 0.35, "isotope": "67Zn", "quadrupole_coupling_size_MHz": 14.0, "highest_NQR_line_MHz": 4.12}, "Ga": {"Vzz_1e21_V_per_m2": 7.12, "asymmetry": 0.2, "isotope": "69Ga", "quadrupole_coupling_size_MHz": 29.4, "highest_NQR_line_MHz": 14.8}}}, "ground_state": {"method": "r²SCAN", "program": "dft", "energy_above_hull_meV_per_atom": 44, "magnetic_order": "none"}, "notes_on_the_results": {"notes": ["Among the atoms of Ir, Vzz lies along 2 different directions.", "By Löwdin's projections in the DFT code, Ir's d orbitals hold 8.37 electrons, and dxy + dx²−y² − (dxz + dyz)/2 − dz² is +0.08, with z along the axis of Vzz. These counts move charge from anions to cations, so they compare only between sites with like neighbours, and to about 0.03 electron. A positive imbalance makes Vzz more positive, but uneven p orbitals, which aren't counted, often outweigh it.", "The gradient at Ir is less sure than the known error says.", "At Ca, Zn and Ga, a coarser mesh of k-points may change the gradient by up to a quarter, or by 0.04 × 10²¹ V/m² where it is small.", "Where the asymmetry is near 1, Vzz's sign and axis say little."]}, "run_times": {"this_property": ["r²SCAN single point with electric field gradients (8 atoms, 2,700 k-points): 2.9 min on 4 vCPUs (Intel Xeon).", "r²SCAN single point with electric field gradients on a coarser k-mesh as a check (8 atoms, 1,344 k-points): 46 s on 4 vCPUs (Intel Xeon).", "r²SCAN single point (8 atoms, 576 k-points): 51 s on 4 vCPUs (AMD EPYC).", "Together these used 18 vCPU-minutes."]}}